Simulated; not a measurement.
{"property": "core-level binding energies and their shifts (XPS)", "surface": "bare Rh(111)", "species": "O3 (ozone), adsorbed whole. 3 of its O are each bonded to 1 Rh of the surface.", "structure_from": "r²SCAN+rVV10 in our DFT code relaxed it, after a search with a learned potential. It's the lowest structure found in which the adsorbate stays whole, but the search also met a lower product of a reaction. In that functional it lies at -3.17 eV from the clean slab and the free adsorbate.", "series": ["Core levels after adsorption of oxidants on bare Rh(111), changing the oxidant", "Core levels after adsorption of O3 on the close-packed faces of bare metals, changing the metal"], "slab": "The slab was cut from the bulk crystal, with 4 atomic layers. The lowest 2 are held at the bulk's places. Here its cell has 64 Rh and 3 O in all, on 0.99 nm², which makes 1.01 of the added species per nm².", "definition": "A binding energy is the energy that takes one electron out of that atom's core shell, with the other electrons relaxed and the nuclei held, as in the main line of an X-ray photoelectron spectrum (XPS). It counts from the Fermi level. For a shift from a gas, the clean face's work function is added. A shift is this line less the other, so that a positive one is a higher binding energy. Its initial-state part is the change in the depth of the shell's Kohn–Sham level without a hole, and its final-state part is the rest, which is negative where the hole is better screened. Satellites, multiplets and vibrations are left out.", "method": "Plane-wave PAW DFT in VASP 6.6.1, in r²SCAN, RPBE and PBEsol, all on that one structure, with a cutoff of 450 eV, real-space projectors, Gaussian smearing of 0.15 eV, a Γ-centred 3×3 mesh, and the Coulomb kernel cut off across the vacuum. The PAW files are Rh and O. Each energy is the difference of two self-consistent total energies, with and without the hole (ΔSCF). The hole is spherical and has no spin, and the rest of the core is frozen. The runs have no spin. The electron goes to the Fermi level. Our own classical correction, for a charge and its mirror image with the calculated dipole, takes out the repulsion of the hole's periodic images. Charges are Bader's, from critic2, and count the hole's own. They're only a rough guide to a shift, since a hole makes its atom's basin swell, and the border between two atoms of one element moves easily. So a species' gain of Bader electrons overstates what the hole draws from the slab, most of all where its atom is bonded to the surface. A bond here is a distance within about 0.4 Å of the sum of two covalent radii.", "scale": "The calculation gives only differences, so each functional is made to match one measured line of each element, which no shift depends on: O 1s at 539.9 eV in H2O gas (as given by Ozaki et al., 2016); Rh 3d5/2 at 307.2 eV from the Fermi level in rhodium (as given by the X-Ray Data Booklet).", "known_errors": "Our lab check was on faces of metals, clean and with atoms or small molecules. r²SCAN missed 19 measured shifts of the substrate's own top atoms by 0.07 eV on average, or 20% of their mean size (RPBE by 0.06 eV and PBEsol by 0.06 eV), and by 0.1 at most, and had the right sign in 15 of the 15 of 0.2 eV or more. It missed 34 binding energies by 0.20 eV on average, or 0.05% (RPBE by 0.26 eV and PBEsol by 0.27 eV), and by 0.7 at most. In a change of those from one species or surface to another it missed by 0.29 eV, or 23% of the changes' mean size. That met our own marks. On the molecules by which we chose the PAW files, r²SCAN's shifts differed on average from those of all-electron PySCF, whose whole core relaxes, by 0.03 eV for O (2%; 8 molecules; 0.05 eV in the final-state part alone). No all-electron calculation has tested the frozen core of Rh. In tests on Al, Cu or Ru, a line moved by 0.02 eV on average and 0.07 at most with the holes twice as far apart, at the same coverage (6 holes, in PBEsol); by 0.01 eV on average and 0.02 at most with a finer k-mesh (6 holes, in PBEsol); by 0.04 eV on average and 0.14 at most with a cutoff of 600 eV and exact projectors (6 holes, in r²SCAN). At the top of a tall species the holes' distance moved one by 0.11 eV. No thicker slab of a metal was tested. No shift of a surface species from a free molecule was checked against measurements, and such a one also has the error of the face's vacuum level. The lines are for this coverage, and include the field of the species in the other cells. In three PBEsol tests outside metals, a quarter of the coverage moved a line by 0.14 to 0.37 eV, or 14 to 27% of the species' change to the vacuum level. A line also depends on its structure: bonds 0.02 Å shorter moved one molecule's Hf 4f by 0.22 eV.", "substrate": {"about": "Its own lines are of a hole in a supercell of 64 atoms of the bulk crystal, at the slab's calculated lattice. The scales' crystals have lattices of their own, so even a pure metal's line can differ a little from the one that sets its scale.", "binding_energy_eV": {"Rh 3d5/2": {"r²SCAN": 307.22, "RPBE": 307.22, "PBEsol": 307.22}}, "clean_face's_work_function_eV": {"r²SCAN": 5.14, "RPBE": 4.97, "PBEsol": 5.29}, "work_function_with_the_species_in_r²SCAN_eV": 5.6}, "lines": [{"line": "O 1s", "atom": "O1", "which_is": "O in O3, bonded to O, and to Rh of the surface", "atoms_like_it_with_itself": 2, "bond_lengths_ang": {"O": [1.45], "surface Rh": [1.97]}, "height_over_the_clean_face's_outermost_heavy_atom_ang": 1.9, "binding_energy_eV": {"r²SCAN": 530.44, "RPBE": 530.47, "PBEsol": 530.63}, "shifts": [{"from": "free O3's O bonded to O", "eV": {"r²SCAN": -6.17, "RPBE": -6.14, "PBEsol": -5.85}, "initial-state_part_in_r²SCAN_eV": -1.24, "final-state_part_in_r²SCAN_eV": -4.93}], "in_r²SCAN": {"bader_charge_without_and_with_the_hole_e": [-0.39, -0.31], "species'_gain_of_bader_electrons_with_the_hole": 0.8, "correction_for_the_hole's_images_already_included_eV": 0.0}}, {"line": "O 1s", "atom": "O2", "which_is": "O in O3, bonded to 2 O, and to Rh of the surface", "atoms_like_it_with_itself": 1, "bond_lengths_ang": {"O": [1.45, 1.45], "surface Rh": [2.16]}, "height_over_the_clean_face's_outermost_heavy_atom_ang": 2.0, "binding_energy_eV": {"r²SCAN": 532.97, "RPBE": 532.99, "PBEsol": 533.17}, "shifts": [{"from": "free O3's O bonded to 2 O", "eV": {"r²SCAN": -9.2, "RPBE": -9.07, "PBEsol": -8.8}, "initial-state_part_in_r²SCAN_eV": -3.74, "final-state_part_in_r²SCAN_eV": -5.46}], "in_r²SCAN": {"bader_charge_without_and_with_the_hole_e": [-0.1, -0.11], "species'_gain_of_bader_electrons_with_the_hole": 0.86, "correction_for_the_hole's_images_already_included_eV": 0.0}}, {"line": "Rh 3d5/2", "atom": "Rh3", "which_is": "surface Rh bonded to 9 Rh, and to O of the species", "atoms_like_it_with_itself": 3, "bond_lengths_ang": {"Rh": "2.66 to 2.76", "species O": [1.97]}, "height_over_the_clean_face's_outermost_heavy_atom_ang": 0.1, "binding_energy_eV": {"r²SCAN": 307.29, "RPBE": 307.26, "PBEsol": 307.26}, "shifts": [{"from": "the substrate's own line", "eV": {"r²SCAN": 0.07, "RPBE": 0.04, "PBEsol": 0.04}, "initial-state_part_in_r²SCAN_eV": -0.06, "final-state_part_in_r²SCAN_eV": 0.13}], "in_r²SCAN": {"bader_charge_without_and_with_the_hole_e": [0.21, 0.06], "range_of_the_like_atoms'_initial-state_shifts_from_this_one_eV": [-0.28, 0.0], "correction_for_the_hole's_images_already_included_eV": 0.0}}], "agreement_of_the_functionals": {"shifts_whose_sign_they_agree_on": 2, "shifts_whose_sign_they_disagree_on": 0, "other_shifts_within_0.1_eV_of_zero_in_one_or_more": 1, "their_mean_span": "0.25 eV, or 5% of the shifts' mean size"}, "clean_face's_top_atoms'_binding_energies_in_r²SCAN_eV": ["Rh bonded to 9 Rh, 0.0 Å deep: 306.79", "Rh bonded to 12 Rh, 2.2 Å deep: 307.41"], "structure": {"about": "In Å, with z along the outward normal. The atoms with lines are numbered, and the rest of the species and the slab's nearest atoms follow.", "cell_ang": [[10.714, 0.0, 0.0], [-5.357, 9.279, 0.0], [0.0, 0.0, 19.0]], "atoms": ["O1 0.00 0.00 0.00", "O2 1.32 0.59 0.07", "Rh3 -0.60 0.11 -1.88", "O 1.17 2.03 0.00", "Rh 0.78 2.50 -1.88", "Rh 2.09 0.15 -1.90", "Rh -0.57 -1.38 -4.08", "Rh -1.93 -2.20 -1.94", "Rh -1.89 0.90 -4.07", "Rh -3.28 0.14 -1.94", "Rh 0.76 -2.21 -1.94", "Rh -1.93 2.47 -1.94", "Rh 0.76 0.92 -4.12", "Rh 3.47 2.48 -1.94", "Rh -3.25 -4.48 -1.94"]}, "run_times": ["the ground state of a slab in VASP, in PBEsol and then RPBE and then r²SCAN (67 atoms): 2,504 s on 16 vCPUs (AMD EPYC).", "a core hole of a slab in VASP, in PBEsol and then RPBE and then r²SCAN, 3 runs (67 atoms): 1,552 to 2,135 s each on 16 vCPUs (AMD EPYC, Intel Xeon)."]}